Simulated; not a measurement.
{"formula": "InCrVF6", "space_group": "P312", "property": "effective masses", "method": {"name": "r²SCAN+U without spin–orbit coupling or phonons, as the bare bands' conductivity masses, averaged over each edge's carriers at 300 K", "program": "The DFT code and BoltzTraP2 26.3.1"}, "notes": ["A carrier's mass is the harmonic mean over directions.", "The distance to the next band is the least at one k-point, among the states within 0.1 eV of the edge.", "A density-of-states mass is that of one band with both spins which would hold as many carriers.", "Spin–orbit coupling on its heavy atoms can change the masses markedly.", "The moments are held in their order, which a real crystal may have lost at 300 K. Another order, even of nearly the same energy, can halve or double a heavy mass.", "Values are capped at 50 mₑ. A heavier mass is only rough, and the interpolation's noise can make it far too light.", "These masses can depend strongly on the U, and with the same U two codes differed by a quarter in one of our tests. Real carriers in such a crystal may hop as small polarons, which are left out.", "Coordinates of k are in the reciprocal axes of the conventional cell.", "The remaining notes are on the crystal's structure and ground state.", "In our tests on five chlorides and bromides, the gap in r²SCAN with a U was up to 1.5 eV too narrow. We have tested no fluoride, whose gap may be several eV too narrow.", "r²SCAN+U can choose the wrong magnetic order, or give one to a crystal that really has none."], "caution": "Some of these results are doubtful; see the notes after them.", "structure": {"cell": {"a": 5.359, "c": 5.927}, "sites": [["In", "1a", 0, 0, 0], ["Cr", "1d", "1/3", "2/3", 0.5], ["V", "1f", "2/3", "1/3", 0.5], ["F", "6l", 0.0229, 0.3783, 0.3214]], "relaxed_in": "r²SCAN+U (U = 1 eV on Cr and 1 eV on V)", "starting_structure": "a calculated one from the Alexandria database"}, "values": {"electron_mass_mₑ": 2.9, "electron_masses_by_direction_mₑ": {"in the ab plane": 3.4, "along c": 2.2}, "electron_density_of_states_mass_mₑ": 2.6, "effective_density_of_conduction_states_at_300_K_per_cm3": 1.1e+20, "conduction_bottom_at": "near k = (0.33, 0.33, 0.38)", "distance_to_the_next_conduction_band_of_its_spin_eV": 0.23, "distance_to_the_conduction_bottom_of_the_other_spin_eV": 0.96, "hole_mass_mₑ": "over 50", "hole_masses_by_direction_mₑ": {"in the ab plane": "over 50", "along c": 35}, "hole_density_of_states_mass_mₑ": 18, "effective_density_of_valence_states_at_300_K_per_cm3": 2e+21, "valence_top_at": "near k = (0.66, −0.32, 0.1)", "distance_to_the_next_valence_band_of_its_spin_eV": 0.0, "distance_to_the_valence_top_of_the_other_spin_eV": 1.99}, "ground_state": {"method": "r²SCAN+U", "program": "dft", "energy_above_hull_meV_per_atom": 43, "magnetic_order": "ferromagnetic", "kind_of_order_is_decided_in_this_method": false}, "notes_on_the_results": {"notes": ["Holes, whose edge lies at a point near k = (0.66, −0.32, 0.1): 110 mₑ in the ab plane and 35.1 along c, with a harmonic mean of 65. Their density-of-states mass, that of one band with both spins which would hold as many carriers as all their valleys do, is 18.3 mₑ. At the edge's own wavevector, the next band of its spin lies 0.09 eV lower. Among the states within 0.1 eV of the edge, that vertical distance falls to zero. The other spin's edge lies about 1.99 eV lower.", "The gap of these bands, 1.27 eV, is well under HSE06's, 2.37, but HSE06 can overstate the gaps of such compounds, so either may be the nearer.", "The remaining notes are on the crystal's structure and ground state.", "The magnetic order is undecided, since the lowest states are too close to rank with confidence.", "The gap depends on the order: in r²SCAN+U and on the same k-points, another state, with opposed spins and no net moment, has a gap that is 0.16 eV wider."], "on_the_method": {"known_error": "We have no test on magnets or on bands as narrow as its holes', whose masses depend strongly on the functional and the U, and whose real carriers often hop as small polarons."}}, "run_times": {"this_property": ["r²SCAN+U single point with band energies, 4 runs (9 atoms, 384 k-points, spin-polarised): from 26 s (bands at 230 k-points) to 33 s (bands at 320 k-points) on 16 vCPUs, summing to 1.9 min.", "r²SCAN+U single point with band energies (9 atoms, 384 k-points, bands at 2 k-points, spin-polarised): 32 s on 4 vCPUs (AMD EPYC).", "BoltzTraP2, band interpolation and Boltzmann transport (9 atoms, 5 bands, 245 irreducible k-points): 5 s on 4 vCPUs (AMD EPYC).", "Together these used 34 vCPU-minutes."]}}